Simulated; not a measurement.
{"formula": "Sr2TaVO6", "space_group": "I4/m", "property": "relaxed structure and formation energy", "method": {"name": "r²SCAN+U (U = 1 eV on V)", "program": "dft", "known_error": "On oxides and halides with a U in our tests, it missed measured formation enthalpies by 0.03 eV per atom and volumes by 1% on average. Its competing phases and elements may have used one too. Put on one zero, their energies agreed within 0.13 meV per atom in nine of ten, but about one magnetic run in fifty ended in another state."}, "notes": ["A learned potential took the relaxation's first steps, and DFT finished it. No distortion of lower symmetry was looked for, except any that an order of spins or orbitals brings, so the crystal may be unstable against one.", "The values with spin–orbit coupling rest on a further run, with no atom moved and the spins started along c. All the others leave it out.", "The hull is built from a list of measured and predicted phases of these elements, in the same method. Most of those were relaxed by a learned potential and then loosely by DFT, which in a few left the potential's cell as it was.", "The energies of the metals with a U, and of O₂, F₂ and Cl₂, each have a shift that is fitted to measured formation enthalpies.", "A label such as O1 counts that element's sites, in the structure's order.", "The formation energy is relative to fcc Sr (ferromagnetic in r²SCAN, unlike the real metal; the moments lower that metal by about 8 meV per Sr atom), bcc Ta, V's fitted energy and O₂'s fitted energy.", "The relaxed crystal is itself among the listed phases, one from the Materials Project.", "Its gap is called direct or indirect in the zone of the magnetic cell, which is twice as large as the crystal's primitive cell and folds its bands.", "In our tests on oxides, the gap in r²SCAN with a U missed measured ones by 0.5 eV on average, and was about as often too wide as too narrow.", "r²SCAN+U can choose the wrong magnetic order, or give one to a crystal that really has none.", "With a U, an order of the d orbitals can distort a crystal far more than it really does."], "caution": "Some of these results are doubtful; see the notes after them.", "structure": {"cell": {"a": 5.548, "c": 8.092}, "sites": [["Sr", "4d", 0, 0.5, 0.25], ["Ta", "2a", 0, 0, 0], ["V", "2b", 0, 0, 0.5], ["O", "4e", 0, 0, 0.2447], ["O", "8h", 0.2141, 0.286, 0]], "relaxed_in": "r²SCAN+U (U = 1 eV on V)", "before_relaxation": {"source": "a calculated one from the Open Quantum Materials Database", "space_group": "C2/m", "cell": {"a": 9.719, "b": 5.621, "c": 5.677, "beta": 125.48}, "sites": [["Sr", "4i", 0.2485, 0, 0.7445], ["Ta", "2a", 0, 0, 0], ["V", "2d", 0, 0.5, 0.5], ["O", "4i", 0.2488, 0, 0.1949], ["O", "8j", 0.0278, 0.2479, 0.2744]]}}, "values": {"formation_energy_eV_per_atom": -3.248, "energy_above_hull_meV_per_atom": 0, "band_gap_eV": 0.77, "gap_is_direct": false, "least_direct_gap_eV": 0.84, "density_g_per_cm3": 6.71, "volume_Å3_per_atom": 12.45, "magnetic_order": "antiferromagnetic", "kind_of_order_is_decided_in_this_method": true, "net_moment_μB_per_formula_unit": 0.0, "formation_energy_with_spin_orbit_eV_per_atom": -3.247, "band_gap_with_spin_orbit_eV": 0.77, "dimensions_of_bonding": 3, "is_polar": false, "nearest_neighbours_Å": {"Ta–O": 1.98, "V–O": 1.98, "Sr–O": 2.63}, "neighbours": {"Sr": "12 O (4 at 2.63, 4 at 2.77 and 4 at 3.02 Å) [SrO₁₂ cuboctahedron]", "Ta": "6 O at 1.98 Å [TaO₆ octahedron]", "V": "6 O (4 at 1.98 and 2 at 2.07 Å) [VO₆ octahedron]", "O1": "1 Ta at 1.98 Å, 1 V at 2.07 Å (Ta–O–V 180°) and 4 Sr at 2.77 Å", "O2": "1 V at 1.98 Å, 1 Ta at 1.98 Å (V–O–Ta 164°) and 4 Sr (2 at 2.63 and 2 at 3.02 Å)"}, "shortest_distances_of_other_pairs_Å": {"Sr–Ta": 3.43, "Sr–V": 3.43, "Sr–Sr": 3.92, "Ta–V": 3.92}, "lowest_mixture_of_other_formulas": [{"formula": "Sr3Ta2VO9", "space_group": "P-3m1", "share_of_atoms": 0.75, "formation_energy_eV_per_atom": -3.286, "structure_is_from": "Alexandria"}, {"formula": "Sr3V2O8", "space_group": "R-3m", "share_of_atoms": 0.163, "formation_energy_eV_per_atom": -3.057, "structure_is_from": "the Materials Project"}, {"formula": "SrV2O4", "space_group": "Pmmn", "share_of_atoms": 0.087, "formation_energy_eV_per_atom": -2.745, "structure_is_by_analogy": true}], "energy_above_that_mixture_meV_per_atom": -46}, "notes_on_the_results": {"notes": ["The crystal's relaxation began in space group C2/m with 10 atoms in the primitive cell, and ended within 0.03 Å of the higher symmetry of space group I4/m.", "Through its 12 O, Sr shares faces with 6 Sr, 4 Ta and 4 V, and corners with 12 Sr. Through its 6 O, Ta shares faces with 8 Sr, and corners with 6 V. Through its 6 O, V shares faces with 8 Sr, and corners with 6 Ta.", "Another structure of this formula, one from the Materials Project in space group C2/m, lies 3 meV per atom above the crystal, which counts as a tie, and has nearly the same volume.", "Against the structure on which the magnetic orders were first compared, the lowest one's relaxation strains the crystal by up to 1.8% and shifts atoms by up to 0.21 Å.", "Occupations of the d shells' natural orbitals, out of 1 for each spin, with U = 1 eV on V: V, majority 0.97 × 2, 0.27, 0.21, 0.15 and minority 0.23, 0.20, 0.11, 0.09 × 2.", "The electrons with a U may settle in several states, and this is the lowest that a search found in this cell. The orbitals with a U have less symmetry than the starting structure, and the atoms were free to follow."]}, "run_times": {"relaxation_and_ground_state": ["The learned potential PET-OMat, first guess at the structure, which DFT may not use (10 atoms): 10 s on 4 vCPUs (AMD EPYC).", "r²SCAN+U single point, 14 runs: from 12 s (10 atoms, 4×4×4 k-mesh, spin-polarised) to 38 s (10 atoms, 200 k-points, spin-polarised, light settings) on 4 vCPUs (AMD EPYC), summing to 5.2 min.", "r²SCAN+U single point, 11 runs (spin-polarised): from 11 s (20 atoms, 72 k-points, light settings) to 55 s (40 atoms, 48 k-points, light settings) on 16 vCPUs (AMD EPYC), summing to 4.2 min.", "r²SCAN+U search for the lowest filling of the orbitals, 3 runs (spin-polarised, light settings): from 26 s (20 atoms, 12 k-points) to 2.1 min (10 atoms, 3×3×3 k-mesh) on 4 vCPUs (AMD EPYC), summing to 3.4 min.", "r²SCAN+U relaxation, 7 runs (spin-polarised): from 14 s (10 atoms, 5×5×5 k-mesh, 6 steps) to 85 s (20 atoms, 192 k-points, 2 steps) on 16 vCPUs (AMD EPYC), summing to 6.0 min.", "r²SCAN+U single point with band energies, 3 runs (20 atoms, spin-polarised): from 13 s (60 k-points, bands at 12 k-points) to 68 s (192 k-points, bands at 274 k-points) on 16 vCPUs (AMD EPYC), summing to 1.9 min.", "r²SCAN+U+SOC single point with band energies (20 atoms, 60 k-points, bands at 12 k-points): 2.7 min on 16 vCPUs (AMD EPYC).", "Together these used 4.5 vCPU-hours."]}}